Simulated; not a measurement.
{"formula": "Zr8Co3Cu", "space_group": "C222", "property": "relaxed structure and formation energy", "method": {"name": "r²SCAN", "program": "dft", "known_error": "On magnetic metals in our tests, it missed measured formation enthalpies by 0.08 eV per atom and volumes by 2% on average. Its competing phases and elements may have used any of our builds. Put on one zero, their energies agreed within 0.13 meV per atom in nine of ten, but about one magnetic run in fifty ended in another state."}, "notes": ["A learned potential took the relaxation's first steps, and DFT finished it. No distortion of lower symmetry was looked for, except any that an order of spins or orbitals brings, so the crystal may be unstable against one.", "The hull is built from a list of measured and predicted phases of these elements, in the same method. Most of those were relaxed by a learned potential and then loosely by DFT, which in a few left the potential's cell as it was.", "In our tests the cohesive energies of 22 transition metals missed by 0.4 eV per atom on average, and a compound carries its elements' errors in proportion.", "The states at the Fermi level are averaged over about 0.1 eV.", "A label such as Zr1 counts that element's sites, in the structure's order.", "The formation energy is relative to ω-Zr (lower in r²SCAN than its usual form), ferromagnetic fcc Co (lower in r²SCAN than its usual form) and fcc Cu.", "Our list of phases has no other structure of this formula, so none was compared.", "The relaxed crystal is itself among the listed phases, one from the Materials Project.", "r²SCAN puts the magnetic metals Cr, Fe and Co too low in energy beside many of their compounds, so one that has been made can seem unstable, most of all where that element is among its competing phases. In our tests, the formation energies of CoSb, Co₂P, Zr₂Co, HfCo₂, FeGe, FeSi and Cr₃Si lay about 0.1 to 0.2 eV per atom above measured ones, but those of Pt's alloys with Cr or Fe (CrPt₃, FePt, FePt₃ and Fe₃Pt) lay about as far below.", "r²SCAN can give a metal moments that are too large, or that the real one lacks, and can choose the wrong order."], "structure": {"cell": {"a": 5.454, "b": 9.115, "c": 8.98}, "sites": [["Zr", "4k", 0.25, 0.25, 0.5803], ["Zr", "4k", 0.25, 0.25, 0.9196], ["Zr", "8l", 0.2486, 0.4188, 0.2419], ["Co", "2a", 0, 0, 0], ["Co", "2b", 0, 0.5, 0], ["Co", "2c", 0.5, 0, 0.5], ["Cu", "2d", 0, 0, 0.5]], "relaxed_in": "r²SCAN", "before_relaxation": {"source": "a calculated one from the Materials Project", "space_group": "C222", "cell": {"a": 5.437, "b": 9.108, "c": 9.114}, "sites": [["Zr", "4k", 0.25, 0.25, 0.5833], ["Zr", "4k", 0.25, 0.25, 0.9179], ["Zr", "8l", 0.2461, 0.4169, 0.242], ["Co", "2a", 0, 0, 0], ["Co", "2b", 0, 0.5, 0], ["Co", "2c", 0.5, 0, 0.5], ["Cu", "2d", 0, 0, 0.5]]}}, "values": {"formation_energy_eV_per_atom": -0.141, "energy_above_hull_meV_per_atom": 50, "cohesive_energy_eV_per_atom": 5.44, "band_gap_eV": 0.0, "states_at_fermi_level_per_eV_per_atom": 1.04, "unenhanced_sommerfeld_coefficient_mJ_per_K2_per_mol_of_atoms": 2.46, "density_g_per_cm3": 7.22, "volume_Å3_per_atom": 18.6, "magnetic_order": "ferrimagnetic", "kind_of_order_is_decided_in_this_method": true, "net_moment_μB_per_formula_unit": 1.15, "dimensions_of_bonding": 3, "is_polar": false, "nearest_neighbours_Å": {"Zr–Co": 2.67, "Co–Cu": 2.73, "Zr–Cu": 2.75}, "neighbours": {"Zr1": "2 Cu at 2.75 Å, 2 Co at 2.75 Å and 11 Zr at 3.05 to 3.52 Å", "Zr2": "4 Co at 2.75 Å and 11 Zr at 3.05 to 3.46 Å", "Zr3": "3 Co (2 at 2.67 and 1 at 2.79 Å), 1 Cu at 2.79 Å and 11 Zr at 3.08 to 3.52 Å", "Co1 and Co2": "8 Zr at 2.67 to 2.75 Å and 2 Co at 2.73 Å", "Co3": "2 Cu at 2.73 Å and 8 Zr (4 at 2.75 and 4 at 2.79 Å)", "Cu": "2 Co at 2.73 Å and 8 Zr (4 at 2.75 and 4 at 2.79 Å)"}, "lowest_mixture_of_other_formulas": [{"formula": "ZrCo", "space_group": "Pm-3m", "share_of_atoms": 0.5, "formation_energy_eV_per_atom": -0.318, "structure_is_from": "the Materials Project"}, {"formula": "Zr2Cu", "space_group": "I4/mmm", "share_of_atoms": 0.25, "formation_energy_eV_per_atom": -0.128, "structure_is_from": "the Materials Project"}, {"formula": "Zr", "share_of_atoms": 0.25}], "energy_above_that_mixture_meV_per_atom": 50}, "run_times": {"relaxation_and_ground_state": ["The learned potential PET-OMat, first guess at the structure, which DFT may not use (12 atoms): 15 s on 4 vCPUs (Intel Xeon).", "r²SCAN single point (12 atoms, 48 k-points, spin-polarised): 6.8 min on 4 vCPUs (Intel Xeon).", "r²SCAN relaxation (12 atoms, 180 k-points, spin-polarised, 7 steps): 84 s on 16 vCPUs (Intel Xeon).", "r²SCAN single point, 6 runs (12 atoms, light settings): from 23 s (144 k-points) to 90 s (180 k-points, spin-polarised) on 4 vCPUs (Intel Xeon), summing to 6.1 min.", "r²SCAN single point, 17 runs (spin-polarised): from 25 s (12 atoms, 192 k-points, light settings) to 9.1 min (24 atoms, 96 k-points, light settings) on 16 vCPUs, summing to 49 min.", "r²SCAN single point with band energies (12 atoms, 384 k-points, bands at 193 k-points, spin-polarised): 2.2 min on 16 vCPUs (Intel Xeon).", "Together these used 15 vCPU-hours."]}}